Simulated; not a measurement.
{"formula": "PtC4N2H16Cl6", "space_group": "Immm", "property": "Bader charges", "method": {"name": "r²SCAN+rVV10, with Bader's analysis of the density", "program": "our DFT code", "known_error": "In our tests on over 100 crystals, our DFT code's and VASP's mean charges of an element differed by 0.01 e in the median, and by about 0.3 e at most, in perchlorates, where our DFT code's match a calculation with all the electrons."}, "notes": ["Sites are numbered by element in the order of the structure's list, and are given only where an element's atoms differ by 0.05 e or more.", "A Bader charge is not an oxidation state: in a salt it's usually smaller, and in an alloy it also counts how the atoms share the space.", "Our own script averages the atoms' charges, and gives any maximum of the density on a bond between two like atoms of a non-metal or metalloid to those atoms.", "The values leave out spin–orbit coupling.", "The remaining notes are on the crystal's structure and ground state.", "In a crystal of molecules, the gap in r²SCAN+rVV10 was typically 35 to 45% narrower than by G₀W₀ in our tests.", "With spin–orbit coupling a gap in r²SCAN+rVV10 is usually too narrow, so it needn't be nearer the real one than the gap without."], "values": {"mean_charges_e": {"N": -1.1, "H": 0.18, "Pt": 1.08, "C": 0.27, "Cl": -0.46}, "charges_of_unlike_sites_e": {"H1": 0.09, "H2": 0.47, "H3": 0.07}, "mean_basin_volumes_Å3": {"N": 10.1, "H": 5.6, "Pt": 14.2, "C": 9.8, "Cl": 29.6}}, "structure": {"cell": {"a": 6.924, "b": 9.946, "c": 11.095}, "sites": [["N", "4i", 0, 0, 0.2072], ["H", "8l", 0, 0.2111, 0.2209], ["H", "8m", 0.1179, 0, 0.1511], ["H", "16o", 0.1289, 0.1255, 0.3364], ["Pt", "2b", 0, 0.5, 0.5], ["C", "8l", 0, 0.1245, 0.2806], ["Cl", "4j", 0.5, 0, 0.2109], ["Cl", "8n", 0.2597, 0.1644, 0]], "relaxed_in": "r²SCAN+rVV10", "starting_structure": "a calculated one from the Materials Project"}, "ground_state": {"method": "r²SCAN+rVV10", "program": "our DFT code", "energy_above_hull_meV_per_atom": 74, "magnetic_order": "none"}, "notes_on_the_results": {"notes": ["The basins leave out 11% of the cell, where the density is under 0.001 electrons per bohr³."]}, "run_times": {"this_property": ["Our DFT code, r²SCAN+rVV10 single point with Bader charges (29 atoms, 96 k-points): 12 s on 16 vCPUs (AMD EPYC)."]}}